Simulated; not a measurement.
{"formula": "Fe5Co6Rh", "space_group": "Cmmm", "property": "relaxed structure and formation energy", "method": {"name": "r²SCAN", "program": "dft", "known_error": "On magnetic metals in our tests, it missed measured formation enthalpies by 0.08 eV per atom and volumes by 2% on average. Its competing phases and elements may have used any of our builds. Put on one zero, their energies agreed within 0.13 meV per atom in nine of ten, but about one magnetic run in fifty ended in another state."}, "notes": ["A learned potential took the relaxation's first steps, and DFT finished it. No distortion of lower symmetry was looked for, except any that an order of spins or orbitals brings, so the crystal may be unstable against one.", "The hull is built from a list of measured and predicted phases of these elements, in the same method. Most of those were relaxed by a learned potential and then loosely by DFT, which in a few left the potential's cell as it was.", "In our tests the cohesive energies of 22 transition metals missed by 0.4 eV per atom on average, and a compound carries its elements' errors in proportion.", "The states at the Fermi level are averaged over about 0.1 eV.", "A label such as Fe1 counts that element's sites, in the structure's order.", "The formation energy is relative to ferromagnetic bcc Fe, ferromagnetic fcc Co (lower in r²SCAN than its usual form) and fcc Rh.", "Our list of phases has no other structure of this formula, so none was compared.", "r²SCAN puts the magnetic metals Cr, Fe and Co too low in energy beside many of their compounds, so one that has been made can seem unstable, most of all where that element is among its competing phases. In our tests, the formation energies of CoSb, Co₂P, Zr₂Co, HfCo₂, FeGe, FeSi and Cr₃Si lay about 0.1 to 0.2 eV per atom above measured ones, but those of Pt's alloys with Cr or Fe (CrPt₃, FePt, FePt₃ and Fe₃Pt) lay about as far below.", "The calculation leaves out spin–orbit coupling, which is strong on Rh, and can change or remove the moments, and with them the order and any gap.", "r²SCAN can give a metal moments that are too large, or that the real one lacks, and can choose the wrong order."], "values": {"formation_energy_eV_per_atom": -0.164, "energy_above_hull_meV_per_atom": 23, "cohesive_energy_eV_per_atom": 4.92, "band_gap_eV": 0.0, "states_at_fermi_level_per_eV_per_atom": 0.52, "unenhanced_sommerfeld_coefficient_mJ_per_K2_per_mol_of_atoms": 1.23, "density_g_per_cm3": 8.73, "volume_Å3_per_atom": 11.66, "magnetic_order": "ferromagnetic", "kind_of_order_is_decided_in_this_method": true, "net_moment_μB_per_formula_unit": 26.79, "dimensions_of_bonding": 3, "is_polar": false, "nearest_neighbours_Å": {"Fe–Co": 2.44, "Co–Rh": 2.51}, "neighbours": {"Fe1": "8 Co (4 at 2.44 and 4 at 2.50 Å), 4 Fe at 2.85 Å and 2 Rh at 2.87 Å", "Fe2": "8 Co (4 at 2.44 and 4 at 2.46 Å) and 6 Fe (4 at 2.85 and 2 at 2.87 Å)", "Fe3": "8 Co (6 at 2.48 and 2 at 2.50 Å), 2 Rh at 2.83 Å and 4 Fe (2 at 2.87 and 2 at 2.88 Å)", "Co1": "6 Fe (4 at 2.44 and 2 at 2.50 Å), 2 Rh at 2.51 Å and 5 Co (1 at 2.75 and 4 at 2.88 Å)", "Co2": "7 Fe at 2.44 to 2.50 Å, 1 Rh at 2.52 Å and 6 Co at 2.80 to 2.91 Å", "Rh": "8 Co (4 at 2.51 and 4 at 2.52 Å) and 6 Fe (4 at 2.83 and 2 at 2.87 Å)"}, "lowest_mixture_of_other_formulas": [{"formula": "FeCo", "space_group": "Pm-3m", "share_of_atoms": 0.821, "formation_energy_eV_per_atom": -0.219, "structure_is_from": "the Materials Project"}, {"formula": "Co7Rh6", "space_group": "R-3m", "share_of_atoms": 0.167, "formation_energy_eV_per_atom": -0.029, "structure_is_from": "our own calculations"}, {"formula": "FeRh", "space_group": "Pm-3m", "share_of_atoms": 0.013, "formation_energy_eV_per_atom": -0.235, "structure_is_from": "the Materials Project"}], "energy_above_that_mixture_meV_per_atom": 23}, "structure": {"cell": {"a": 4.023, "b": 12.105, "c": 5.745}, "sites": [["Fe", "2a", 0, 0, 0], ["Fe", "4i", 0, 0.3336, 0], ["Fe", "4j", 0, 0.3351, 0.5], ["Co", "4l", 0, 0.5, 0.2392], ["Co", "8n", 0, 0.1697, 0.2466], ["Rh", "2d", 0, 0, 0.5]], "relaxed_in": "r²SCAN", "before_relaxation": {"source": "a calculated one from the Alexandria database", "space_group": "Cmmm", "cell": {"a": 4.012, "b": 12.067, "c": 5.829}, "sites": [["Fe", "2a", 0, 0, 0], ["Fe", "4i", 0, 0.3337, 0], ["Fe", "4j", 0, 0.337, 0.5], ["Co", "4l", 0, 0.5, 0.2322], ["Co", "8n", 0, 0.1709, 0.2437], ["Rh", "2d", 0, 0, 0.5]]}}, "run_times": {"relaxation_and_ground_state": ["The learned potential PET-OMat, first guess at the structure, which DFT may not use (12 atoms): 8 s on 4 vCPUs (Intel Xeon).", "r²SCAN single point, 2 runs (12 atoms): 24 s (72 k-points, spin-polarised) and 24 s (320 k-points, light settings) on 4 vCPUs (Intel Xeon).", "r²SCAN single point, 41 runs (spin-polarised): from 6 s (12 atoms, 320 k-points, light settings) to 99 s (48 atoms, 96 k-points, light settings) on 16 vCPUs, summing to 10 min.", "r²SCAN relaxation, 5 runs (spin-polarised): from 13 s (12 atoms, 270 k-points, 5 steps) to 1.7 min (48 atoms, 105 k-points, 8 steps) on 16 vCPUs, summing to 3.5 min.", "r²SCAN single point with band energies (12 atoms, 576 k-points, bands at 261 k-points, spin-polarised): 68 s on 16 vCPUs (Intel Xeon).", "Together these used 4.0 vCPU-hours."]}}